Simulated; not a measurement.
{"formula": "Li2TlCuCl4", "space_group": "Cmcm", "property": "spin–orbit splittings at the band edges", "method": {"name": "r²SCAN with spin–orbit coupling", "program": "dft", "known_error": "In our tests on 11 semiconductors with no atom heavier than tellurium, r²SCAN's split-off energies were typically 5% under the measured ones (in Carrier and Wei, arXiv:cond-mat/0403409), while its gaps are usually too narrow, and its spin splittings have had only one test against measurement (Sakano et al., arXiv:1205.3005)."}, "notes": ["The bands, and so the gap, were made self-consistent with spin–orbit coupling, with no atom moved.", "The crystal has an inversion, which with time reversal keeps every level twofold, so no band's spins are split.", "Coordinates of k are in the reciprocal axes of the conventional cell.", "The remaining notes are on the crystal's structure and ground state.", "r²SCAN binds monovalent Cu in halides too weakly against divalent Cu and the metal, by 0.3 to 0.5 eV for each Cu atom in our tests against measurement. So it makes the real CuCl, CuBr and CuI unstable, and halides with less Cu too stable.", "r²SCAN puts Cu's and Ag's filled d levels too high, so such a compound's gap is typically 1 to 2 eV too narrow, and can close.", "With spin–orbit coupling a gap in r²SCAN is usually too narrow, so it needn't be nearer the real one than the gap without."], "values": {"r²SCAN_gap_without_the_coupling_eV": 2.08, "r²SCAN_gap_with_the_coupling_eV": 1.84, "valence_top_at": "Γ", "conduction_bottom_at": "near k = (0.53, 0, 0)", "valence_spin_splitting_meV": 0, "valence_spin_splitting_coefficient_α_eV_Å": 0, "conduction_spin_splitting_meV": 0, "conduction_spin_splitting_coefficient_α_eV_Å": 0}, "structure": {"cell": {"a": 3.765, "b": 12.996, "c": 14.008}, "sites": [["Li", "8f", 0, 0.3759, 0.0431], ["Tl", "4c", 0, 0.1172, 0.25], ["Cu", "4c", 0, 0.8111, 0.25], ["Cl", "4a", 0, 0, 0], ["Cl", "4c", 0, 0.4242, 0.25], ["Cl", "8f", 0, 0.2529, 0.6012]], "relaxed_in": "r²SCAN", "starting_structure": "a calculated one from the Alexandria database"}, "ground_state": {"method": "r²SCAN", "program": "dft", "energy_above_hull_meV_per_atom": 45, "magnetic_order": "none"}, "notes_on_the_results": {"notes": ["Without the coupling, neither edge is a threefold level that lies clear of the other bands, so no split-off energy is given."]}, "run_times": {"this_property": ["r²SCAN+SOC single point with band energies (16 atoms, 24 k-points, with a search for the band edges over many further k-points): 18 s on 16 vCPUs (Intel Xeon)."]}}